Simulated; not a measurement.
{"formula": "GdNi2GeSi", "space_group": "I4mm", "property": "magnetic ground state among collinear orders", "method": {"name": "r²SCAN", "program": "dft", "known_error": "On compounds whose moments are Gd's in our tests, it told rightly whether a magnet has a net moment or is an antiferromagnet in 74 of 88, and gave a net moment to 14 of the 68 antiferromagnets. Its competing phases and elements may have used any of our builds. Put on one zero, their energies agreed within 0.13 meV per atom in nine of ten, but about one magnetic run in fifty ended in another state."}, "notes": ["The moments are spins alone, and a site's is that within a sphere whose radius is about 0.4 of its atom's shortest bond.", "r²SCAN can choose the wrong magnetic order in a metal."], "caution": "Some of these results are doubtful; see the notes after them.", "values": {"magnetic_order": "antiferromagnetic", "kind_of_order_is_decided_in_this_method": true, "net_moment_μB_per_formula_unit": 0.0, "site_moments_μB": {"Gd": [7.11, -7.11]}, "list_of_orders": [{"order": "the ground state's order (spins opposed in none of the Gd–Gd pairs at 4.02 Å and all at 5.59 Å)", "energy_meV_per_magnetic_atom": -11.1}, {"order": "spins opposed in half of the Gd–Gd pairs at 4.02 Å and half at 5.59 Å", "energy_meV_per_magnetic_atom": -8.2}, {"order": "spins opposed in all of the Gd–Gd pairs at 4.02 Å and half at 5.59 Å", "energy_meV_per_magnetic_atom": -4.4}, {"order": "parallel spins", "energy_meV_per_magnetic_atom": 0}]}, "structure": {"cell": {"a": 4.012, "c": 9.652}, "sites": [["Gd", "2a", 0, 0, 0], ["Ni", "4b", 0, 0.5, 0.2442], ["Ge", "2a", 0, 0, 0.3724], ["Si", "2a", 0, 0, 0.6322]], "relaxed_in": "r²SCAN", "starting_structure": "a calculated one from the Open Quantum Materials Database"}, "ground_state": {"method": "r²SCAN", "program": "dft", "energy_above_hull_meV_per_atom": 0}, "notes_on_the_results": {"notes": ["By their coarse meshes of k-points, the list's energies can be several meV off.", "Spins are parallel out to 4.01 Å, and opposed in all of the Gd–Gd pairs at 5.60 Å and in none at 5.67 Å. The spins form alternating (001) layers, 4.8 Å apart.", "This is the lowest state found from four collinear starts. The list's distances and energies, per Gd, are from rougher runs with fewer k-points, on the structure relaxed from parallel spins. With the two compared states relaxed and with the full k-points, this state lies 8.9 meV per Gd below parallel spins."]}}